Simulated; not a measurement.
{"formula": "CaSe2", "space_group": "C2/c", "property": "Bader charges", "method": {"name": "r²SCAN+rVV10, with Bader's analysis of the density", "program": "our DFT code", "known_error": "In our tests on over 100 crystals, our DFT code's and VASP's mean charges of an element differed by 0.01 e in the median, and by about 0.3 e at most, in perchlorates, where our DFT code's match a calculation with all the electrons."}, "notes": ["A Bader charge is not an oxidation state: in a salt it's usually smaller, and in an alloy it also counts how the atoms share the space.", "Our own script averages the atoms' charges, and gives any maximum of the density on a bond between two like atoms of a non-metal or metalloid to those atoms."], "caution": "The crystal's structure or ground state is in some doubt; see the notes after the results.", "structure": {"cell": {"a": 9.398, "b": 4.515, "c": 8.365, "beta": 120.62}, "sites": [["Ca", "4e", 0, 0.1252, 0.25], ["Se", "8f", 0.1555, 0.3816, 0.0343]], "relaxed_in": "r²SCAN+rVV10", "starting_structure": "a calculated one from the Alexandria database"}, "values": {"mean_charges_e": {"Ca": 1.51, "Se": -0.75}, "mean_basin_volumes_Å3": {"Ca": 14.0, "Se": 31.2}}, "ground_state": {"method": "r²SCAN+rVV10", "program": "our DFT code", "energy_above_hull_meV_per_atom": 97, "magnetic_order": "none"}, "notes_on_the_results": {"notes": ["The remaining notes are on the crystal's structure and ground state.", "At its size, the gap in r²SCAN+rVV10 is typically 20 to 40% too narrow, by our tests, and can be under half the real one."]}, "run_times": {"this_property": ["Our DFT code, r²SCAN+rVV10 single point with Bader charges (6 atoms, 240 k-points): 19 s on 4 vCPUs (Intel Xeon)."]}}